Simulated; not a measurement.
{"formula": "Ca2Sc2Sb2P", "space_group": "I4/mmm", "property": "electric field gradients and quadrupole couplings", "method": {"name": "r²SCAN+rVV10", "program": "dft", "known_error": "In our tests on 74 crystals, 83 quadrupole couplings of various elements lay typically 10% from the measured ones, and within 25% four times in five, though small ones can be far off."}, "notes": ["The gradients are for atoms at rest. Vzz is the tensor's principal value of largest size. A coupling is the size of eQVzz/h, for the isotope's tabulated quadrupole moment Q (Stone, IAEA, INDC(NDS)-0833, 2021).", "Spin–orbit coupling is left out, which can move the gradients at and beside Sb. In our tests it moved some heavy elements' by next to nothing, and Bi's in Bi₂Se₃ by over half."], "caution": "Some of these results are doubtful; see the notes after them.", "structure": {"cell": {"a": 4.862, "c": 16.007}, "sites": [["Ca", "4e", 0, 0, 0.1732], ["Sc", "4c", 0, 0.5, 0], ["Sb", "4e", 0, 0, 0.3704], ["P", "2a", 0, 0, 0]], "relaxed_in": "r²SCAN+rVV10", "starting_structure": "a calculated one from the Alexandria database"}, "values": {"sites": {"Ca": {"Vzz_1e21_V_per_m2": -3.97, "asymmetry": 0.0, "isotope": "43Ca", "quadrupole_coupling_size_MHz": 3.92, "highest_NQR_line_MHz": 0.839}, "Sc": {"Vzz_1e21_V_per_m2": -9.3, "asymmetry": 0.26, "isotope": "45Sc", "quadrupole_coupling_size_MHz": 49.5, "highest_NQR_line_MHz": 10.5}, "Sb": {"Vzz_1e21_V_per_m2": -6.37, "asymmetry": 0.0, "Vzz_axis": "along c (towards a neighbouring Ca)", "isotope": "121Sb", "quadrupole_coupling_size_MHz": 83.6, "highest_NQR_line_MHz": 25.1}, "P": {"Vzz_1e21_V_per_m2": 3.22, "asymmetry": 0.0}}}, "ground_state": {"method": "r²SCAN+rVV10", "program": "dft", "energy_above_hull_meV_per_atom": 98, "magnetic_order": "none"}, "notes_on_the_results": {"notes": ["By Löwdin's projections, Sb's p orbital along the axis of Vzz holds 1.43 electrons, and the two across it 1.40 each on average. These counts move charge from anions to cations, so they compare only between sites with like neighbours, and to about 0.03 electron. In our tests an imbalance of under 0.2 electron followed the gradient poorly.", "At Ca, Sc and P, a coarser mesh of k-points may change the gradient by up to a quarter, or by 0.04 × 10²¹ V/m² where it is small."]}, "run_times": {"this_property": ["r²SCAN+rVV10 single point with electric field gradients, 2 runs (7 atoms): 11 s (2,304 k-points) and 11 s (1,125 k-points) on 16 vCPUs (AMD EPYC).", "r²SCAN+rVV10 single point (7 atoms, 512 k-points): 22 s on 4 vCPUs (AMD EPYC).", "Together these used 7.3 vCPU-minutes."]}}